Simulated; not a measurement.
{"formula": "SbP3O9", "space_group": "Cc", "property": "surface energy and band edges", "of": {"face": "(3 1 -2)", "terminations": ["O, with O at 0.46 Å and O at 0.65 Å beneath it as cut", "SbO2, with O at 0.21 Å beneath it as cut"]}, "method": {"name": "r²SCAN on a slab, with HSE06 for the band edges that are marked so", "program": "dft", "known_error": "We haven't tested such a face's values against measurement."}, "notes": ["The cut parts groups that share a corner in the crystal, and leaves the bridging O on only one of them. Such a face may bond again in a way that wasn't found, and lie much lower.", "The slab's two sides differ, so its energy and stress are their means, and any pair of numbers is in the order of the terminations.", "The slab is bare and stoichiometric. A learned potential (PET-OMat) chose its cut and starting positions, from which r²SCAN relaxed it, with its middle held. A reconstruction may have been missed.", "The values leave out spin–orbit coupling.", "The remaining notes are on the crystal's structure and ground state.", "The gap in r²SCAN is typically 20 to 30% too narrow, by our tests."], "caution": "Some of these results are doubtful; see the notes after them.", "structure": {"cell": {"a": 13.938, "b": 6.595, "c": 10.267, "beta": 124.76}, "sites": [["Sb", "4a", 0, 0.2667, 0], ["P", "4a", 0.17, 0.1424, 0.8796], ["P", "4a", 0.2449, 0.4263, 0.736], ["P", "4a", 0.3437, 0.0611, 0.6758], ["O", "4a", 0.0614, 0.2432, 0.8481], ["O", "4a", 0.1601, 0.0357, 0.2872], ["O", "4a", 0.1215, 0.5066, 0.1158], ["O", "4a", 0.2504, 0.3171, 0.8776], ["O", "4a", 0.2647, 0.2514, 0.6465], ["O", "4a", 0.248, 0.1035, 0.0682], ["O", "4a", 0.3408, 0.5755, 0.8029], ["O", "4a", 0.402, 0.0038, 0.3461], ["O", "4a", 0.42, 0.1045, 0.6219]], "relaxed_in": "r²SCAN", "starting_structure": "a calculated one from the Alexandria database", "slab": {"atoms": 130, "thickness_A": 18.0, "surface_cell": {"a": 9.12, "b": 12.1, "gamma": 103.0}}}, "values": {"mean_surface_energy_J_per_m2": 0.71, "ionisation_energy_eV": null, "electron_affinity_eV": null, "mean_tensile_surface_stress_averaged_over_directions_N_per_m": 0.1, "outer_atoms_move_out_from_slab_middle_A": [{"O": 0.18}, {"Sb": -0.43, "O": {"least": -0.44, "greatest": -0.11}}]}, "ground_state": {"method": "r²SCAN", "program": "dft", "energy_above_hull_meV_per_atom": 0, "magnetic_order": "none"}, "notes_on_the_results": {"notes": ["Once relaxed, the slab seems to have an electric field inside, which tilts its levels from one face to the other. So its levels are unreliable, and aren't given as values.", "Relaxing moves O atoms by up to 1.9 Å, so the values are of a face that has rearranged, and may no longer end as it was cut.", "The surface energy isn't converged with thickness: a thinner slab gives 0.78 J/m².", "The slab has a gap of at most 0.2 eV, because its faces have states of their own or charge passes between them. Moments or a larger reconstruction could widen the gap and lower the energy.", "The cut breaks 3.7 Sb–O (2.17 to 2.34 Å) and 1.9 P–O (1.59 to 1.62 Å) bonds per nm², besides 0.9 Sb–O (2.91 Å) contacts, for the two new faces together.", "The remaining notes are on the crystal's structure and ground state.", "The crystal's relaxation moved far from the starting structure."]}, "run_times": {"this_property": ["The learned potential PET-OMat, first guess at the structure, which DFT may not use (26 atoms): 11 s on 4 vCPUs (Intel Xeon).", "The learned potential PET-OMat, screening and relaxations of candidate slabs, 5 runs (at most 128 atoms): from 4.0 min (1 face) to 13 min (13 faces) on 16 vCPUs, summing to 33 min.", "r²SCAN single point, 19 runs: from 33 s (78 atoms, 8 k-points, cell with vacuum) to 7.2 min (130 atoms, 30 k-points, cell with vacuum) on 16 vCPUs (AMD EPYC), summing to 46 min.", "r²SCAN single point, 2 runs (26 atoms): 28 s (36 k-points) and 31 s (40 k-points) on 4 vCPUs (AMD EPYC).", "r²SCAN single point, 4 runs: from 26 s (26 atoms, 42 k-points) to 1.9 min (52 atoms, 8 k-points, cell with vacuum) on 4 vCPUs (Intel Xeon), summing to 3.6 min.", "r²SCAN relaxation in a fixed cell (52 atoms, 6 k-points, cell with vacuum, 8 steps): 95 s on 4 vCPUs (Intel Xeon 6975P-C).", "r²SCAN relaxation in a fixed cell, 4 runs (cell with vacuum): from 85 s (78 atoms, 4 k-points, 15 steps) to 4.9 min (130 atoms, 4 k-points, 23 steps) on 16 vCPUs (AMD EPYC), summing to 11 min.", "r²SCAN single point with band energies, 2 runs (cell with vacuum): 76 s (78 atoms, 8 k-points, bands at 17 k-points) and 8.2 min (130 atoms, 30 k-points, bands at 14 k-points) on 16 vCPUs (AMD EPYC).", "r²SCAN single point with band energies, 2 runs (26 atoms, bands at 1 k-point): 16 s (18 k-points) and 16 s (24 k-points) on 4 vCPUs (AMD EPYC).", "HSE06 single point with band energies (26 atoms, 18 k-points, bands at 2 k-points): 30 s on 16 vCPUs (AMD EPYC).", "HSE06 single point (78 atoms, 6 k-points, cell with vacuum): 4.7 min on 16 vCPUs (AMD EPYC).", "Together these used 29 vCPU-hours.", "These runs were for 5 cuts of its faces together."]}}